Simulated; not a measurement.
{"formula": "Li2SeBr6", "space_group": "P-31m", "property": "effective masses", "method": {"name": "r²SCAN+rVV10 without spin–orbit coupling or phonons, as the bare bands' conductivity masses, averaged over each edge's carriers at 300 K", "program": "The DFT code and BoltzTraP2 26.3.1", "known_error": "In our tests against HSE06 with spin–orbit coupling, r²SCAN's mean masses were 8% off for the electrons of 12 semiconductors and 13% off for the holes of nine, which were mostly too light."}, "notes": ["A carrier's mass is the harmonic mean over directions.", "The distance to the next band is the least at one k-point, among the states within 0.1 eV of the edge.", "Coordinates of k are in the reciprocal axes of the conventional cell.", "The remaining notes are on the crystal's structure and ground state.", "The gap of a halide in r²SCAN+rVV10 is typically 25 to 35% too narrow, by our tests."], "caution": "The crystal's structure or ground state is in some doubt; see the notes after the results.", "values": {"electron_mass_mₑ": 1.0, "electron_masses_by_direction_mₑ": {"in the ab plane": 1.2, "along c": 0.8}, "electron_density_of_states_mass_mₑ": 6.0, "effective_density_of_conduction_states_at_300_K_per_cm3": 3.7e+20, "conduction_bottom_at": "A", "distance_to_the_next_conduction_band_eV": 0.0, "hole_mass_mₑ": 2.3, "hole_masses_by_direction_mₑ": {"in the ab plane": 2.3, "along c": 2.4}, "hole_density_of_states_mass_mₑ": 8.4, "effective_density_of_valence_states_at_300_K_per_cm3": 6.1e+20, "valence_top_at": "near k = (0.11, 0.11, 0.45)", "distance_to_the_next_valence_band_eV": 0.0}, "structure": {"cell": {"a": 6.572, "c": 6.267}, "sites": [["Li", "2c", "1/3", "2/3", 0], ["Se", "1a", 0, 0, 0], ["Br", "6k", 0.3212, 0, 0.2396]], "relaxed_in": "r²SCAN+rVV10", "starting_structure": "a calculated one, made by putting other elements into a structure from the Materials Project or the Crystallography Open Database and relaxing it with the learned potential PET-OMat"}, "ground_state": {"method": "r²SCAN+rVV10", "program": "dft", "energy_above_hull_meV_per_atom": 5, "magnetic_order": "none"}, "notes_on_the_results": {"notes": ["The remaining notes are on the crystal's structure and ground state.", "The crystal lies 5 meV per atom above another structure of this formula, one from our own calculations in space group R-3."]}, "run_times": {"this_property": ["r²SCAN+rVV10 single point with band energies, 2 runs (9 atoms, 4×4×4 k-mesh): 6 s (bands at 1 k-point) and 9 s (bands at 44 k-points) on 4 vCPUs (Intel Xeon).", "r²SCAN+rVV10 single point with band energies, 5 runs (9 atoms, 4×4×4 k-mesh): from 6 s to 15 s (both of those: bands at 320 k-points) on 16 vCPUs, summing to 50 s.", "BoltzTraP2, band interpolation and Boltzmann transport (9 atoms, 9 bands, 775 irreducible k-points): 43 s on 4 vCPUs (AMD EPYC).", "Together these used 17 vCPU-minutes."]}}